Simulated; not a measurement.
{"formula": "C5H10Cl2O2", "space_group": "Cc", "property": "relaxed structure and formation energy", "method": {"name": "r²SCAN+rVV10", "program": "dft", "known_error": "On molecular and organic crystals with hydrogen in our tests, none with a Hubbard U, it put 14 formation energies 0.1 eV per atom below their measured enthalpies, and made volumes 5% too small, on average. Its competing phases and elements may have used any of our builds. Put on one zero, their energies agreed within 0.13 meV per atom in nine of ten, but about one magnetic run in fifty ended in another state."}, "notes": ["The hull is built from a list of measured and predicted phases of these elements, in the same method. Most of those were relaxed by a learned potential and then loosely by DFT, which in a few left the potential's cell as it was.", "The formation energy leaves out zero-point energy, which matters with so much hydrogen.", "The cohesive energy is relative to free atoms, and not to free molecules.", "An organic compound can lie far above the hull and still keep, since its bonds change only over high barriers.", "The groups are judged by their atoms' distances, and leave out bonds to metals.", "A label such as C1 counts that element's sites, in the structure's order.", "The formation energy is relative to graphite, H₂ molecules, O₂ molecules and Cl₂ molecules.", "Our list of phases has no other structure of this formula, so none was compared.", "In a crystal of molecules, the gap in r²SCAN+rVV10 was typically 35 to 45% narrower than by G₀W₀ in our tests."], "values": {"formation_energy_eV_per_atom": -0.405, "energy_above_hull_meV_per_atom": 173, "cohesive_energy_eV_per_atom": 4.1, "band_gap_eV": 5.93, "gap_is_direct": false, "least_direct_gap_eV": 5.95, "density_g_per_cm3": 1.59, "volume_Å3_per_atom": 9.52, "magnetic_order": "none", "covalent_groups_of_non_metals_per_formula_unit": {"C5H10Cl2O2": 1}, "dimensions_of_bonding": 0, "is_polar": true, "nearest_neighbours_Å": {"H–O": 0.99, "C–H": 1.09, "C–C": 1.52, "C–Cl": 1.8}, "neighbours": {"C1 and C4": "2 H at 1.09 Å (110° apart), 1 C at 1.52 to 1.53 Å and 1 Cl at 1.80 to 1.81 Å (C–C–Cl 113°)", "C2 and C5": "2 H at 1.09 to 1.10 Å (108° apart), 1 O at 1.42 to 1.43 Å and 1 C at 1.53 Å (O–C–C 111°)", "C3": "4 C (1 at 1.52 and 3 at 1.53 Å)", "H1, H2, H3, H5, H6, H7, H8 and H9": "1 C at 1.09 to 1.10 Å", "H4 and H10": "1 O at 0.99 Å, facing 1 O at 1.63 Å (O–H···O 165 to 173°)", "O1 and O2": "1 H at 0.99 Å and 1 C at 1.42 to 1.43 Å", "Cl1 and Cl2": "1 C at 1.80 to 1.81 Å"}, "lowest_mixture_of_other_formulas": [{"formula": "(H3O)Cl", "space_group": "R3m", "share_of_atoms": 0.526, "formation_energy_eV_per_atom": -0.969, "structure_is_from": "the Materials Project"}, {"formula": "CH4", "space_group": "I-43m", "share_of_atoms": 0.263, "formation_energy_eV_per_atom": -0.258, "structure_is_from": "the Materials Project"}, {"formula": "C", "share_of_atoms": 0.21}], "energy_above_that_mixture_meV_per_atom": 173}, "structure": {"cell": {"a": 6.068, "b": 18.965, "c": 6.356, "beta": 98.61}, "sites": [["C", "4a", 0, 0.0746, 0], ["C", "4a", 0.0008, 0.2017, 0.1127], ["C", "4a", 0.1442, 0.1367, 0.0881], ["C", "4a", 0.2621, 0.1168, 0.3102], ["C", "4a", 0.315, 0.1557, 0.9428], ["H", "4a", 0.1015, 0.0282, -0.017], ["H", "4a", 0.1094, 0.2462, 0.1685], ["H", "4a", 0.1428, 0.1013, 0.4137], ["H", "4a", 0.1973, 0.3057, 0.6824], ["H", "4a", 0.228, 0.1733, 0.7884], ["H", "4a", 0.3613, 0.1611, 0.3808], ["H", "4a", 0.3757, 0.4376, 0.6019], ["H", "4a", 0.4143, 0.1093, 0.9164], ["H", "4a", 0.4081, 0.2847, 0.4566], ["H", "4a", 0.4198, 0.2536, 0.9505], ["O", "4a", 0.3504, 0.3107, 0.7607], ["O", "4a", 0.4591, 0.2103, 1.0356], ["Cl", "4a", 0.3463, 0.4084, 0.239], ["Cl", "4a", 0.4531, 0.0445, 0.3047]], "relaxed_in": "r²SCAN+rVV10", "before_relaxation": {"source": "a measured one from the Crystallography Open Database", "space_group": "Cc", "cell": {"a": 6.163, "b": 19.649, "c": 6.389, "beta": 96.62}, "sites": [["C", "4a", 0, 0.0757, 0], ["C", "4a", 0.0071, 0.2025, 0.0591], ["C", "4a", 0.1411, 0.1377, 0.0628], ["C", "4a", 0.2465, 0.1274, 0.2897], ["C", "4a", 0.3178, 0.1463, 0.914], ["H", "4a", 0.0942, 0.0348, 0.0039], ["H", "4a", 0.1056, 0.2418, 0.0925], ["H", "4a", 0.1299, 0.1209, 0.3822], ["H", "4a", 0.23, 0.3043, 0.6616], ["H", "4a", 0.2481, 0.1556, 0.7694], ["H", "4a", 0.3281, 0.1691, 0.3368], ["H", "4a", 0.3944, 0.4308, 0.6039], ["H", "4a", 0.4033, 0.1038, 0.9109], ["H", "4a", 0.4299, 0.2906, 0.416], ["H", "4a", 0.431, 0.231, 0.9176], ["O", "4a", 0.3492, 0.3006, 0.7101], ["O", "4a", 0.4602, 0.2014, 0.9841], ["Cl", "4a", 0.3523, 0.4162, 0.2405], ["Cl", "4a", 0.4288, 0.0561, 0.3191]]}}, "measured": ["The calculation began from the structure of COD 2017944 (Simmons et al., Acta Crystallographica C, 2010, doi:10.1107/S0108270110049371)."], "notes_on_the_results": {"notes": ["DFT reaches this structure both by itself and after a learned potential has taken the relaxation's first steps. No distortion of lower symmetry was looked for, except any that an order of spins or orbitals brings, so the crystal may be unstable against one.", "Its volume ends 6% smaller than in the measured structure from which it began. The calculation leaves out thermal and zero-point expansion.", "The strongest bonds, judged by their lengths, form separate C₅H₁₀O₂Cl₂ groups, and the shortest contact between those is H–O at 1.63 Å. Between atoms other than H it is O–O at 2.60 Å.", "The relaxed crystal is itself among the listed phases, and the Materials Project or the COD lists a sample in its space group.", "No moments survive from a start with parallel spins.", "The band gap is indirect, from the zone-boundary point k = (0, 1, 0) to a point near k = (0.25, 0.08, 0.23). The least direct gap lies at a point near k = (0.26, 1, 0.28). Here k is in the reciprocal axes of the conventional cell."]}, "run_times": {"relaxation_and_ground_state": ["The learned potential PET-MAD, first guess at the structure, which DFT may not use (38 atoms): 34 s on 4 vCPUs (AMD EPYC).", "r²SCAN+rVV10 single point, 2 runs (38 atoms, 36 k-points, spin-polarised): 15 to 16 s each on 16 vCPUs (AMD EPYC).", "r²SCAN+rVV10 relaxation, 4 runs (38 atoms): from 13 s (15 k-points, 5 steps) to 32 s (36 k-points, 13 steps) on 16 vCPUs (AMD EPYC), summing to 82 s.", "r²SCAN+rVV10 single point with band energies, 4 runs (38 atoms, 36 k-points): from 11 s (bands at 34 k-points) to 16 s (bands at 58 k-points) on 16 vCPUs (AMD EPYC), summing to 54 s.", "Together these used 47 vCPU-minutes."]}}